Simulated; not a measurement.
{"formula": "TiBe3", "space_group": "R-3m", "property": "orbital make-up of the electronic states", "method": {"name": "r²SCAN, with Löwdin's projections of the states", "program": "our DFT code", "known_error": "In our tests on 61 crystals, our DFT code and VASP agreed within 0.05 eV on a centre and 1 point on a share nine times in ten, but another choice of orbitals often changes a share by 10 to 60% of itself, and typically moves a centre by 0.1 eV, or by 0.3 for an early metal's d and 0.7 for a metal's p."}, "notes": ["Our DFT code projects the states on free atoms' orbitals, made orthogonal by Löwdin's method, and our own script averages over energy, so counts and shares are approximate.", "A shell's centre is the mean energy of the middle 80% of its filled states, over all its element's atoms, and its marks are the means around their 10% and 90% points. Its count includes its share of the bonds, so a formally empty shell has one too.", "Energies are from the Fermi level, and states are counted down to −17 eV. A shell may have gaps between its marks, so its centre is a mean and needn't be a level. Weight in a distant band can pull a mark far out, and the centre too.", "Densities of states are of both spins, and are converged to about 5%, except beside narrow peaks and in dips. Those at the Fermi level are averaged over about 0.1 eV, so beside a steep edge they take in its tail.", "The rest of the states lies in shells that aren't named, such as most elements' outer s, or in no orbital, as between the atoms. Most metals' empty p shells aren't projected on, so their neighbours' counts and shares take in part of that weight.", "The remaining notes are on the crystal's structure and ground state.", "r²SCAN can give a metal moments that are too large, or that the real one lacks, and can choose the wrong order."], "structure": {"cell": {"a": 4.481, "c": 21.153}, "sites": [["Ti", "3a", 0, 0, 0], ["Ti", "6c", 0, 0, 0.1422], ["Be", "3b", 0, 0, 0.5], ["Be", "6c", 0, 0, 0.3339], ["Be", "18h", 0.1656, 0.8344, 0.2521]], "relaxed_in": "r²SCAN", "starting_structure": "a calculated one from the Materials Project"}, "values": {"filled_shells": {"Ti 3d": {"electrons_per_atom": 2.7, "centre_eV": -1.45, "lower_mark_eV": -4.0, "upper_mark_eV": -0.4}}, "states_at_the_fermi_level_per_eV_per_atom": 0.32, "mean_states_per_eV_per_atom_in_ranges_from_the_fermi_level": {"−1.5 to 0 eV": 0.52, "−0.3 to 0 eV": 0.29, "0 to 0.3 eV": 0.33, "0 to 1.5 eV": 0.36}, "shares_at_the_fermi_level_percent": {"Ti 3d": 62, "the rest": 38}, "states_at_the_fermi_level_per_eV_per_atom_of_its_element": {"Ti 3d": 0.81}}, "ground_state": {"method": "r²SCAN", "program": "our DFT code", "energy_above_hull_meV_per_atom": 0, "magnetic_order": "ferromagnetic"}, "notes_on_the_results": {"notes": ["Within 1.5 eV of the Fermi level the density of states, per eV and atom and averaged over about 0.1 eV, is highest (0.77) at −0.80 eV. It stays above half of that from −2.33 to −0.43 eV, which reaches beyond those 1.5 eV. Within 1.5 eV of the Fermi level it is lowest (0.27) at +0.90 eV."]}, "run_times": {"this_property": ["Our DFT code, r²SCAN single point with density of states (12 atoms, 9×9×9 k-mesh, 17×17×17 k-mesh for the density of states, spin-polarised): 25 s on 16 vCPUs (AMD EPYC)."]}}